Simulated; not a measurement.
{"formula": "CuN4H12I4", "space_group": "C2/m", "property": "relaxed structure and formation energy", "method": {"name": "r²SCAN+rVV10", "program": "dft", "known_error": "On molecular and organic crystals with hydrogen in our tests, none with a Hubbard U, it put 14 formation energies 0.1 eV per atom below their measured enthalpies, and made volumes 5% too small, on average. Its competing phases and elements may have used one too. Put on one zero, their energies agreed within 0.13 meV per atom in nine of ten, but about one magnetic run in fifty ended in another state."}, "notes": ["The values with spin–orbit coupling rest on a further run, with no atom moved and the spins started along c. All the others leave it out.", "The hull is built from a list of measured and predicted phases of these elements, in the same method. Most of those were relaxed by a learned potential and then loosely by DFT, which in a few left the potential's cell as it was.", "In our tests the cohesive energies of 22 transition metals missed by 0.4 eV per atom on average, and a compound carries its elements' errors in proportion.", "The formation energy leaves out zero-point energy, which matters with so much hydrogen, and in our tests those of compounds rich in N–H bonds lay 0.06 to 0.19 eV per atom below their measured enthalpies.", "The cohesive energy is relative to free atoms, and not to free molecules.", "A label such as H1 counts that element's sites, in the structure's order.", "The formation energy is relative to fcc Cu, N₂ molecules, H₂ molecules and solid I₂.", "Our list of phases has no other structure of this formula, so none was compared.", "r²SCAN binds monovalent Cu in halides too weakly against divalent Cu and the metal, by 0.3 to 0.5 eV for each Cu atom in our tests against measurement. So it makes the real CuCl, CuBr and CuI unstable, and halides with less Cu too stable.", "Without a U, the gap in r²SCAN+rVV10 of a compound with moments on an open d shell can be several times too narrow.", "With spin–orbit coupling a gap in r²SCAN+rVV10 is usually too narrow, so it needn't be nearer the real one than the gap without.", "r²SCAN+rVV10 can choose the wrong magnetic order, or give one to a crystal that really has none."], "caution": "Some of these results are doubtful; see the notes after them.", "values": {"formation_energy_eV_per_atom": -0.396, "energy_above_hull_meV_per_atom": 53, "cohesive_energy_eV_per_atom": 3.12, "band_gap_eV": 1.69, "gap_is_direct": false, "least_direct_gap_eV": 1.74, "density_g_per_cm3": 3.39, "volume_Å3_per_atom": 14.93, "magnetic_order": "ferromagnetic", "kind_of_order_is_decided_in_this_method": false, "net_moment_μB_per_formula_unit": 1.0, "formation_energy_with_spin_orbit_eV_per_atom": -0.393, "band_gap_with_spin_orbit_eV": 1.57, "dimensions_of_bonding": 0, "is_polar": false, "nearest_neighbours_Å": {"N–H": 1.02, "Cu–N": 2.02, "H–I": 2.74}, "neighbours": {"Cu": "4 N at 2.02 Å and 2 I at 3.17 Å [CuN₄I₂ octahedron]", "N": "3 H at 1.02 Å and 1 Cu at 2.02 Å", "H1 and H3": "1 N at 1.02 Å, facing 1 I at 2.78 to 2.96 Å (N–H···I 141 to 172°)", "H2": "1 N at 1.02 Å, facing 1 I at 2.74 Å (N–H···I 167°)", "I1": "2 H at 2.74 Å (bonded to other atoms), 1 Cu at 3.17 Å and 1 I at 3.28 Å (Cu–I–I 88°)", "I2": "2 H at 2.78 Å (bonded to other atoms) and 2 I at 2.86 and 3.28 Å (I–I–I 179°)"}, "lowest_mixture_of_other_formulas": [{"formula": "NH4I", "space_group": "P4/nmm", "share_of_atoms": 0.857, "formation_energy_eV_per_atom": -0.499, "structure_is_from": "the Materials Project"}, {"formula": "Cu4I5", "space_group": "I-4", "share_of_atoms": 0.086, "formation_energy_eV_per_atom": -0.215, "structure_is_from": "OQMD"}, {"formula": "N2", "space_group": "P4_2/mnm", "share_of_atoms": 0.048, "formation_energy_eV_per_atom": -0.047, "structure_is_from": "the Materials Project"}, {"formula": "Cu", "share_of_atoms": 0.009}], "energy_above_that_mixture_meV_per_atom": 53}, "structure": {"cell": {"a": 11.81, "b": 8.773, "c": 6.522, "beta": 111.86}, "sites": [["Cu", "2a", 0, 0, 0], ["N", "8j", 0.093, 0.1657, 0.2115], ["H", "8j", 0.036, 0.2513, 0.2187], ["H", "8j", 0.1358, 0.1285, 0.3701], ["H", "8j", 0.1584, 0.2149, 0.166], ["I", "4i", 0.1992, 0, 0.7814], ["I", "4i", 0.4077, 0, 0.2825]], "relaxed_in": "r²SCAN+rVV10", "before_relaxation": {"source": "a calculated one from the Materials Project", "space_group": "C2/m", "cell": {"a": 11.997, "b": 9.137, "c": 6.645, "beta": 110.92}, "sites": [["Cu", "2a", 0, 0, 0], ["N", "8j", 0.0915, 0.1584, 0.2099], ["H", "8j", 0.046, 0.2557, 0.1878], ["H", "8j", 0.1093, 0.1278, 0.3667], ["H", "8j", 0.1721, 0.1793, 0.1937], ["I", "4i", 0.2061, 0, 0.785], ["I", "4i", 0.4114, 0, 0.281]]}}, "notes_on_the_results": {"notes": ["DFT reaches this structure both by itself and after a learned potential has taken the relaxation's first steps. No distortion of lower symmetry was looked for, except any that an order of spins or orbitals brings, so the crystal may be unstable against one.", "The lowest orders that were compared lie within 1 meV per magnetic atom of each other, so in this method the crystal would order only below about 10 K, if at all, unless other pairs of spins couple more strongly.", "The strongest bonds, judged by their lengths, form separate CuN₄H₁₂I₂ and I₂ groups, and the shortest contact between those is H–I at 2.74 Å. That joins two of one kind of part, and not parts of different kinds. Between atoms other than H it is I–I at 3.28 Å.", "The magnetic order is undecided, since the lowest states are too close to rank with confidence.", "The gap depends on the order: in r²SCAN+rVV10 and on the same k-points, another state, with opposed spins and no net moment, has a gap that is 0.06 eV wider.", "The band gap is indirect, from Γ to a point near k = (0.2, 0.07, −0.33). Both edges of the gap belong to the majority spin. The least direct gap within one spin lies at the zone-boundary point k = (0.5, 0.5, −0.5). Here k is in the reciprocal axes of the conventional cell."]}, "run_times": {"relaxation_and_ground_state": ["The learned potential PET-MAD, first guess at the structure, which DFT may not use (21 atoms): 20 s on 4 vCPUs (Intel Xeon).", "r²SCAN+rVV10 single point, 11 runs (spin-polarised): from 6 s (21 atoms, 32 k-points, light settings) to 18 s (42 atoms, 24 k-points, light settings) on 16 vCPUs (AMD EPYC), summing to 1.7 min.", "r²SCAN+rVV10 single point (21 atoms, 30 k-points, light settings): 10 s on 4 vCPUs (AMD EPYC).", "r²SCAN+rVV10 relaxation, 5 runs (spin-polarised): from 15 s (21 atoms, 147 k-points, 2 steps) to 27 s (42 atoms, 75 k-points, 2 steps) on 16 vCPUs (AMD EPYC), summing to 1.7 min.", "r²SCAN+rVV10 single point with band energies, 3 runs (21 atoms, spin-polarised): from 7 s (24 k-points, bands at 18 k-points) to 26 s (150 k-points, bands at 90 k-points) on 16 vCPUs (AMD EPYC), summing to 56 s.", "r²SCAN+rVV10+SOC single point with band energies, 2 runs (21 atoms, 24 k-points): 62 s (bands at 18 k-points) and 4.0 min (with a search for the band edges over many further k-points) on 16 vCPUs (AMD EPYC).", "Together these used 2.5 vCPU-hours."]}}